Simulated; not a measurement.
{"material": "Pm-3n Nb₃Te(110) on P-31m Ta₂N(10-10)", "family": "joints between two conductors", "design": {"substrate": "Ta2N", "film": "Nb3Te", "fit": 1}, "method": "One abrupt interface between two stoichiometric slabs in vacuum, at 0 K, with the film strained to the substrate. Indices are on the axes of each space group's standard setting. Each crystal was relaxed beforehand in r²SCAN+rVV10 in VASP. The learned potential PET-MAD ranked its faces and endings, and with D3 chose the arrangement, and but for magnetic metals and some other magnets set the film's thinning and inner displacements and each slab's far face, which DFT holds as they are. r²SCAN+rVV10 in our DFT code (PAW, 480 eV, dipole correction) relaxed up to 6 Å on each side of the interface, and the same atoms of each slab alone, for up to three pairs of endings. The values are those of the pair with the highest work of separation less the cost of its two cuts, which is the potential's less what the bare slabs gain in DFT.", "check_against_measurements": {"summary": "The works were compared with published values for 30 pairs. The 6 pairs of solid elements, whose values rest on estimated surface energies, were 0.27 J/m² off (root mean square), but the 24 of a metal on a carbide, nitride or boride, mostly measured as liquid drops and then raised by 28% (the median by which the solid metals' calculated surface energies exceed their liquids' measured surface tensions), were 1.3 J/m² too high on average, and their differences hardly beat predicting none (1.15 against 1.26 J/m²). The work functions of 41 faces, nearly all of elements, were 0.31 eV off, and 0.11 eV too low on average. Works between other compounds, and the distance, are unchecked. About a fifth of the library was added after this comparison: most of its magnets, ordered alloys and semimetals, every crystal of over 24 atoms, and those with Pr, Nd or a noble gas.", "properties": {"work of separation": {"bar": "missed, with an error in a change of 1.18 J/m², against a bar of 0.45 and 1.44 for predicting no change", "least_change_taken_as_resolved": "1.45 J/m²"}, "contact potential": {"bar": "missed, with an error in a change of 0.41 eV, against a bar of 0.30 and 0.82 for predicting no change", "least_change_taken_as_resolved": "0.45 eV"}}}, "warnings": ["Nothing tests how far the two crystals would react in time, or whether this interface could be grown. Other faces, endings or oxygen contents can give very different values."], "caution": "Some of these results are doubtful; see the notes after them.", "substrate": {"formula": "Ta2N", "space_group": "P-31m", "lattice_lengths_A": [5.279, 5.279, 4.923], "face": "(10-10)", "cells_in_the_ending": 1, "outer_planes_before_relaxing": "Ta₂N, Ta₂N at 1.5 Å", "on_the_relaxed_bare_face": "each element's outermost atom lies at a depth of 0.0 Å for N and 0.1 Å for Ta", "bare_work_function_eV": 4.26}, "film": {"formula": "Nb3Te", "space_group": "Pm-3n", "lattice_lengths_A": [5.254, 5.254, 5.254], "face": "(110)", "cells_in_the_ending": 1, "outer_planes_before_relaxing": "Nb₂, Nb₂ at 0.9 Å, Nb₂ at 1.9 Å, Te₂ at 2.8 Å", "on_the_relaxed_bare_face": "each element's outermost atom lies at a depth of 0.0 Å for Nb and 2.7 Å for Te", "note": "The lattice lengths are the unstrained crystal's, and the bare levels the strained film's.", "bare_work_function_eV": 3.58}, "fit": "2 cells of Nb₃Te(110) on 3 of Ta₂N(10-10), with [001] along [1-210], in 78.0 Å² and 145 atoms; the film is strained by +0.5% and −0.6% in the plane and +0.3% along its normal", "values": {"work_of_separation_J_per_m2": 5.04, "shortest_distance_across_A": 2.09, "contact_potential_eV": -0.68}, "standard_errors": {}, "definitions": {"work_of_separation_J_per_m2": "The energy to part the interface into two relaxed slabs, with the film still strained.", "shortest_distance_across_A": "The shortest distance between an atom of the substrate and one of the film.", "contact_potential_eV": "The film's work function less the substrate's, on the bare faces that join."}, "search": ["the learned potential PET-MAD, with D3's dispersion, relaxed 30 placings of 3 pairs of endings, and has a work of separation of 5.40 J/m² for this one", "Ta₂N ends, before relaxing and in one cell of its face, in Ta₂N, Ta₂N at 1.5 Å", "Nb₃Te ends, before relaxing and in one cell of its face, in Nb₂, Nb₂ at 0.9 Å, Nb₂ at 1.9 Å, Te₂ at 2.8 Å"], "other_endings": [], "bonding": "shortest distance across 2.09 Å (Nb–N, the film's atom first); contacts within 1.17 times their covalent radii and 0.7 Å of both atoms' shortest: Nb–N 7.7 per nm² at 2.09–2.26 Å, Nb–Ta 15.4 per nm² at 2.69–3.38 Å", "structure": {"cell_A": [[0.0, 5.279, 0.0], [-14.77, 0.0, 0.0], [0.0, 0.0, 40.96]], "symbols": "Ta Ta N Ta Ta N Ta Ta N Ta Ta N Ta Ta N Ta Ta N Ta Ta N Ta Ta N Ta Ta N Ta Ta N Ta Ta N Ta Ta N Ta Ta N Ta Ta N Ta Ta N Ta Ta N Ta Ta N Ta Ta N Ta Ta N Ta Ta N Ta Ta N Ta Ta N Ta Ta N Ta Ta N Ta Ta N Ta Ta N Ta Ta N Te Te Nb Nb Nb Nb Nb Nb Te Te Nb Nb Nb Nb Nb Nb Te Te Nb Nb Nb Nb Nb Nb Te Te Nb Nb Nb Nb Nb Nb Te Te Nb Nb Nb Nb Nb Nb Te Te Nb Nb Nb Nb Nb Nb Te Te Nb Nb Nb Nb Nb Nb Te Te Nb Nb Nb Nb Nb Nb", "substrate_atoms": 81, "positions_from_the_learned_potential_A": [[-8.42, 4.35, 6.87], [-6.36, 0.93, 6.88], [-7.39, 2.64, 6.73], [-6.13, 3.54, 8.25], [-8.64, 1.74, 8.26], [-9.85, 0.0, 8.19], [-6.14, 0.86, 9.78], [-8.64, 4.42, 9.78], [-7.38, 2.64, 9.78], [-8.63, 1.77, 11.31], [-6.14, 3.51, 11.31], [-7.38, 5.28, 11.31], [-6.14, 0.88, 12.83], [-8.63, 4.4, 12.83], [-9.85, 2.64, 12.83], [-6.14, 3.52, 14.35], [-8.63, 1.75, 14.34], [-7.38, 5.27, 14.36], [-8.64, 4.37, 15.87], [-6.12, 0.88, 15.87], [-7.37, 2.63, 15.87], [-6.13, 3.51, 17.42], [-8.62, 1.68, 17.34], [-9.84, 5.19, 17.39], [-6.2, 0.74, 18.98], [-8.59, 4.38, 19.0], [-7.37, 2.58, 18.83], [-3.5, 4.35, 6.87], [-1.43, 0.93, 6.88], [-2.46, 2.64, 6.73], [-1.21, 3.54, 8.25], [-3.71, 1.74, 8.26], [-4.92, 0.0, 8.19], [-1.22, 0.86, 9.78], [-3.71, 4.42, 9.78], [-2.46, 2.64, 9.78], [-3.7, 1.77, 11.31], [-1.22, 3.51, 11.31], [-2.46, 5.28, 11.31], [-1.21, 0.88, 12.83], [-3.71, 4.4, 12.83], [-4.92, 2.64, 12.83], [-1.22, 3.52, 14.36], [-3.71, 1.76, 14.36], [-2.46, 0.01, 14.36], [-3.72, 4.41, 15.86], [-1.23, 0.89, 15.89], [-2.47, 2.66, 15.9], [-1.2, 3.57, 17.41], [-3.72, 1.83, 17.46], [-4.94, 0.05, 17.38], [-1.3, 1.01, 18.93], [-3.62, 4.49, 18.75], [-2.47, 2.76, 19.01], [-13.35, 4.35, 6.87], [-11.28, 0.93, 6.88], [-12.31, 2.64, 6.73], [-11.06, 3.54, 8.25], [-13.56, 1.74, 8.26], [-0.0, 0.0, 8.19], [-11.06, 0.86, 9.78], [-13.56, 4.42, 9.78], [-12.31, 2.64, 9.78], [-13.55, 1.77, 11.31], [-11.07, 3.51, 11.31], [-12.31, 5.28, 11.31], [-11.06, 0.88, 12.83], [-13.56, 4.4, 12.83], [0.0, 2.64, 12.83], [-11.07, 3.51, 14.36], [-13.55, 1.76, 14.36], [-12.31, 5.27, 14.35], [-13.55, 4.42, 15.9], [-11.06, 0.86, 15.86], [-12.3, 2.65, 15.89], [-11.04, 3.44, 17.47], [-13.59, 1.78, 17.39], [-0.01, 0.04, 17.43], [-11.2, 0.81, 18.75], [-13.48, 4.4, 18.93], [-12.33, 2.62, 19.0], [-9.39, 1.69, 34.23], [-5.73, 4.33, 34.23], [-2.85, 4.34, 33.26], [-4.88, 1.69, 33.26], [-7.56, 3.02, 32.31], [-7.56, 0.38, 32.31], [-4.75, 4.34, 31.48], [-2.99, 1.7, 31.48], [-5.72, 1.7, 30.51], [-9.41, 4.34, 30.51], [-6.64, 4.34, 29.61], [-8.49, 1.7, 29.61], [-3.87, 3.02, 28.67], [-3.87, 0.38, 28.67], [-8.49, 4.34, 27.74], [-6.64, 1.7, 27.74], [-9.41, 1.7, 26.81], [-5.71, 4.34, 26.81], [-2.94, 4.34, 25.88], [-4.79, 1.7, 25.88], [-7.56, 3.07, 25.02], [-7.51, 0.45, 25.0], [-4.91, 4.33, 23.91], [-2.87, 1.57, 24.02], [-5.54, 1.73, 23.07], [-9.45, 4.54, 23.24], [-7.15, 5.16, 21.71], [-8.24, 2.28, 22.4], [-3.5, 2.5, 20.96], [-4.0, 5.23, 21.31], [-8.82, 1.71, 20.07], [-6.13, 3.18, 20.47], [-2.01, 1.69, 34.23], [-13.11, 4.33, 34.23], [-10.24, 4.34, 33.26], [-12.27, 1.69, 33.26], [-0.18, 3.02, 32.31], [-0.18, 0.38, 32.31], [-12.13, 4.34, 31.48], [-10.37, 1.7, 31.48], [-13.1, 1.7, 30.51], [-2.02, 4.34, 30.51], [-14.02, 4.34, 29.61], [-1.1, 1.7, 29.61], [-11.25, 3.02, 28.67], [-11.25, 0.38, 28.67], [-1.1, 4.34, 27.74], [-14.02, 1.7, 27.74], [-2.02, 1.7, 26.81], [-13.1, 4.34, 26.81], [-10.33, 4.34, 25.88], [-12.18, 1.7, 25.88], [-0.15, 2.97, 24.97], [-0.17, 0.33, 24.96], [-12.19, 4.31, 24.05], [-10.32, 1.84, 24.05], [-13.08, 1.68, 23.11], [-1.99, 4.18, 23.09], [-13.93, 4.27, 22.11], [-1.02, 1.5, 22.13], [-11.23, 3.07, 20.88], [-11.15, 0.39, 21.39], [-1.15, 3.91, 20.35], [-13.69, 1.65, 20.34]], "relaxed_positions_A": [[-8.42, 4.35, 6.87], [-6.36, 0.93, 6.88], [-7.39, 2.64, 6.73], [-6.13, 3.54, 8.25], [-8.64, 1.74, 8.26], [-9.85, 0.0, 8.19], [-6.14, 0.86, 9.78], [-8.64, 4.42, 9.78], [-7.38, 2.64, 9.78], [-8.63, 1.77, 11.31], [-6.14, 3.51, 11.31], [-7.38, 5.28, 11.31], [-6.14, 0.88, 12.83], [-8.63, 4.4, 12.83], [-9.85, 2.64, 12.83], [-6.14, 3.52, 14.35], [-8.63, 1.76, 14.34], [-7.38, 5.28, 14.36], [-8.64, 4.38, 15.87], [-6.13, 0.89, 15.87], [-7.37, 2.64, 15.86], [-6.14, 3.53, 17.41], [-8.63, 1.71, 17.34], [-9.83, 5.22, 17.42], [-6.2, 0.79, 18.94], [-8.56, 4.4, 18.98], [-7.37, 2.6, 18.84], [-3.5, 4.35, 6.87], [-1.43, 0.93, 6.88], [-2.46, 2.64, 6.73], [-1.21, 3.54, 8.25], [-3.71, 1.74, 8.26], [-4.92, 0.0, 8.19], [-1.22, 0.86, 9.78], [-3.71, 4.42, 9.78], [-2.46, 2.64, 9.78], [-3.7, 1.77, 11.31], [-1.22, 3.51, 11.31], [-2.46, 5.28, 11.31], [-1.21, 0.88, 12.83], [-3.71, 4.4, 12.83], [-4.92, 2.64, 12.83], [-1.21, 3.52, 14.37], [-3.71, 1.77, 14.36], [-2.46, 0.01, 14.36], [-3.72, 4.41, 15.86], [-1.23, 0.89, 15.91], [-2.47, 2.66, 15.9], [-1.18, 3.57, 17.42], [-3.73, 1.83, 17.46], [-4.95, 0.04, 17.39], [-1.29, 1.01, 18.96], [-3.59, 4.51, 18.74], [-2.47, 2.74, 18.99], [-13.35, 4.35, 6.87], [-11.28, 0.93, 6.88], [-12.31, 2.64, 6.73], [-11.06, 3.54, 8.25], [-13.56, 1.74, 8.26], [-0.0, 0.0, 8.19], [-11.06, 0.86, 9.78], [-13.56, 4.42, 9.78], [-12.31, 2.64, 9.78], [-13.55, 1.77, 11.31], [-11.07, 3.51, 11.31], [-12.31, 5.28, 11.31], [-11.06, 0.88, 12.83], [-13.56, 4.4, 12.83], [0.0, 2.64, 12.83], [-11.06, 3.52, 14.37], [-13.56, 1.77, 14.36], [-12.31, 5.28, 14.36], [-13.55, 4.42, 15.9], [-11.06, 0.86, 15.88], [-12.3, 2.64, 15.9], [-11.04, 3.46, 17.46], [-13.6, 1.78, 17.4], [-0.01, 0.03, 17.43], [-11.2, 0.81, 18.77], [-13.51, 4.38, 18.97], [-12.32, 2.63, 18.98], [-9.41, 1.62, 34.3], [-5.75, 4.26, 34.3], [-2.87, 4.27, 33.33], [-4.9, 1.62, 33.33], [-7.58, 2.95, 32.38], [-7.58, 0.31, 32.38], [-4.77, 4.27, 31.55], [-3.01, 1.63, 31.54], [-5.74, 1.63, 30.58], [-9.43, 4.27, 30.58], [-6.65, 4.27, 29.68], [-8.51, 1.63, 29.68], [-3.89, 2.95, 28.74], [-3.89, 0.31, 28.74], [-8.51, 4.26, 27.81], [-6.66, 1.63, 27.81], [-9.43, 1.63, 26.88], [-5.73, 4.26, 26.88], [-2.96, 4.27, 25.94], [-4.81, 1.62, 25.94], [-7.58, 2.99, 25.11], [-7.54, 0.38, 25.05], [-4.95, 4.24, 23.95], [-2.87, 1.5, 24.06], [-5.5, 1.63, 23.1], [-9.5, 4.44, 23.29], [-7.19, 5.12, 21.74], [-8.16, 2.25, 22.48], [-3.49, 2.47, 20.96], [-3.97, 5.17, 21.32], [-8.79, 1.75, 20.11], [-6.09, 3.23, 20.46], [-2.03, 1.62, 34.3], [-13.13, 4.26, 34.3], [-10.25, 4.27, 33.33], [-12.29, 1.62, 33.33], [-0.2, 2.95, 32.38], [-0.19, 0.31, 32.38], [-12.15, 4.27, 31.55], [-10.39, 1.63, 31.54], [-13.12, 1.63, 30.58], [-2.04, 4.27, 30.58], [-14.04, 4.27, 29.68], [-1.12, 1.63, 29.68], [-11.27, 2.95, 28.74], [-11.27, 0.31, 28.74], [-1.12, 4.26, 27.81], [-14.04, 1.63, 27.81], [-2.04, 1.63, 26.88], [-13.12, 4.26, 26.88], [-10.35, 4.27, 25.94], [-12.2, 1.62, 25.94], [-0.17, 2.9, 25.03], [-0.17, 0.26, 25.0], [-12.22, 4.25, 24.09], [-10.31, 1.76, 24.08], [-13.09, 1.63, 23.16], [-1.98, 4.12, 23.14], [-13.92, 4.21, 22.12], [-1.01, 1.46, 22.15], [-11.2, 3.11, 20.89], [-11.08, 0.47, 21.44], [-1.13, 3.88, 20.36], [-13.68, 1.62, 20.36]], "largest_force_eV_per_A": 0.017}, "notes_on_the_results": {"warnings": ["The joined cell has rearranged, moving an atom of Nb in Nb₃Te by 2.8 Å, and another search could end elsewhere."]}, "run_times": ["structure search with the learned potential PET-MAD and D3 (145 atoms): 323 s on 16 vCPUs (Intel Xeon).", "r²SCAN+rVV10 relaxation of a slab in our DFT code, 3 runs (64 to 145 atoms): 143 to 878 s each on 16 vCPUs (Intel Xeon).", "r²SCAN+rVV10 single point of a slab in our DFT code, 3 runs (64 to 145 atoms): 70 to 264 s each on 16 vCPUs (Intel Xeon)."]}